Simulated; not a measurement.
{"formula": "YOs2", "space_group": "P6_3/mmc", "property": "plasma frequency and Fermi velocity", "method": {"name": "r²SCAN", "program": "The DFT code and BoltzTraP2 26.3.1", "known_error": "In our tests on 28 metals, its plasma frequencies missed the measured ones by 13% in the median and were mostly too high, most of all in the magnets Fe and FeSn, at 1.7 and 2.6 times the measured."}, "notes": ["BoltzTraP2 interpolated the bands from 105 irreducible k-points. The sums over the Fermi surface are at 300 K, without spin–orbit coupling. The plasma frequency is Drude's, unscreened. All electrons are taken to have one mean free path λ, which isn't calculated. Correlations that make electrons heavier are left out."], "caution": "The crystal's structure or ground state is in some doubt; see the notes after the results.", "values": {"plasma_frequency_eV": 4.0, "rms_fermi_velocity_1e5_m_per_s": 3.25, "resistivity_times_mean_free_path_1e-16_ohm_m2": 10.7, "lowest_plasma_frequency_eV": 3.72, "highest_plasma_frequency_eV": 4.52, "resistivity_times_mean_free_path_along_best_axis_1e-16_ohm_m2": 8.27, "resistivity_times_mean_free_path_along_worst_axis_1e-16_ohm_m2": 12.6}, "structure": {"cell": {"a": 5.27, "c": 8.915}, "sites": [["Y", "4f", "1/3", "2/3", 0.0657], ["Os", "2a", 0, 0, 0], ["Os", "6h", 0.8289, 0.6578, 0.25]], "relaxed_in": "r²SCAN", "starting_structure": "a calculated one from the Materials Project"}, "ground_state": {"method": "r²SCAN", "program": "dft", "energy_above_hull_meV_per_atom": 0, "magnetic_order": "none"}, "notes_on_the_results": {"notes": ["The plasma frequency is 3.72 eV in the ab plane and 4.52 along c, with a root mean square of 4.00. On their own k-mesh, these sums have 1.04 states per eV and atom at the Fermi level.", "The resistivity times λ is 12.6 × 10⁻¹⁶ Ω m² in the ab plane and 8.27 along c, with a harmonic mean of 10.7.", "The remaining notes are on the crystal's structure and ground state.", "Learned potentials relaxed some other structures of this formula and put them higher, and DFT didn't calculate them, so one may still be lower."]}, "run_times": {"this_property": ["r²SCAN single point with band energies (12 atoms, 320 k-points, bands at 48 k-points): 18 s on 4 vCPUs (AMD EPYC).", "r²SCAN single point with band energies, 2 runs (12 atoms, 320 k-points): 7 s (bands at 105 k-points) and 19 s (bands at 320 k-points) on 16 vCPUs (AMD EPYC).", "BoltzTraP2, band interpolation and Boltzmann transport, 2 runs (12 atoms, 15 bands): 4 s (48 irreducible k-points) and 5 s (105 irreducible k-points) on 4 vCPUs (AMD EPYC).", "Together these used 8.7 vCPU-minutes."]}}